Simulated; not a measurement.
{"formula": "MgSiN2", "space_group": "Pna2_1", "property": "point defect", "of": {"defect": "Mg on Si's site"}, "method": {"name": "HSE06 supercell at one k-point, with the atoms held where r²SCAN left them after a search in PBEsol, and corrected for its size", "program": "VASP 6.6.1, with our DFT code for the band gap and the permittivities, and pydefect 0.10.1 for the correction", "known_error": "This sort of defect wasn't checked systematically, but donors' levels deeper than 0.1 eV were 0.3 eV from measured ones on average, and anion vacancies' 0.5 eV; it binds localised holes less deeply than our study in r²SCAN, by up to 2 eV in the widest gaps."}, "notes": ["Charges from +4 to −2 were calculated, in a supercell of 64 atoms whose images lie 9.7 Å apart. There, at one mean-value k-point, away from Γ, VASP relaxed 25 defect structures with PBEsol, and then, with r²SCAN, the best at each charge that the defect held. A relaxation stops, often at its first step in the second functional, once it is predicted to gain under 4 meV more in the first or 8 meV in the second, and that gain is counted. One that runs out of steps may have up to 50 meV left. The size correction (after Kumagai and Oba) uses a static permittivity of 7.5 to 9.3 by axis.", "Only the nearest neighbours are listed, so longer bonds may be left out.", "The remaining notes are on the crystal's structure and ground state.", "The gap in r²SCAN is typically 20 to 30% too narrow, by our tests."], "caution": "Some of these results are doubtful; see the notes after them.", "structure": {"cell": {"a": 5.271, "b": 6.454, "c": 4.985}, "sites": [["Mg", "4a", 0.0846, 0.1228, 0], ["Si", "4a", 0.0701, 0.6255, 0.0124], ["N", "4a", 0.0484, 0.5953, 0.3594], ["N", "4a", 0.1094, 0.1557, 0.423]], "relaxed_in": "r²SCAN", "starting_structure": "a calculated one from the Materials Project"}, "values": {"host_band_gap_eV": 5.53, "stable_charges": null, "transition_levels": [{"charges": "+3/-1", "above_valence_band_eV": null, "below_conduction_band_eV": null}, {"charges": "-1/-2", "above_valence_band_eV": 1.68, "below_conduction_band_eV": 3.85}]}, "ground_state": {"method": "r²SCAN", "program": "our DFT code", "energy_above_hull_meV_per_atom": 0, "magnetic_order": "none"}, "notes_on_the_results": {"notes": ["VASP then ran HSE06 on seven of the defect's structures and on the perfect cell, with the atoms held. Those are the states that were stable in r²SCAN or might become so, and the hybrid hasn't tested any other charge. The valence-band top is the perfect cell's highest level, moved by r²SCAN's step from its k-point to the true top, and the gap of 5.5 eV is HSE06's by our DFT code.", "The study in r²SCAN has these doubts. The closed shell at a charge of +2 came out unstable beside a stable open one, from whose structure it wasn't started. So a lower form or spin of it may have been missed, and its energy and levels aren't settled. Whether a charge more positive than 0 is stable isn't known, since that turns on an energy that this method can't give. The hybrid ran only on its structures, so a level beside a charge of +2 isn't settled here either.", "As the Fermi level rises through the gap, the defect's charge seems to go from +3 to −1, then −2. (+3/−1) isn't settled: at a charge of 0, a further hole may well be held like the one before it, but this method can't show by how much. The charge of +3 may not be stable at all, since the state at a charge of 0 may lie lower. (−1/−2) lies 1.68 eV above the valence-band top and 3.85 eV below the conduction-band bottom.", "Counting from the valence-band top, the study from r²SCAN's energies, in the same gap, has (+3/−1) unsettled at 0.34 eV; (−1/−2) at 2.11 eV. That study's energy at a charge of −1 isn't plain r²SCAN's, whose self-interaction tends to spread a carrier. The trapped hole's energy is taken from its orbital, as calculated in the same structure without that carrier. Not all of that study's levels are settled.", "At a charge of −2, it has 4 N at 1.96 to 1.99 Å, where Si had 4 N at 1.73 to 1.76 Å. At a charge of −1, with one unpaired electron and 63% of the atoms' spin on one N, it has 4 N at 1.94 to 2.09 Å, where Si had 4 N at 1.73 to 1.76 Å. At a charge of +3, with one unpaired electron and 79% of the atoms' spin on two N, it has 4 N at 1.91 to 2.10 Å, where Si had 4 N at 1.73 to 1.76 Å, and lies 1.1 Å off the site, and one N atom has moved 1.9 Å off its site.", "At a charge of +3, HSE06 leaves a force of 1.0 eV/Å, net of any in the perfect cell, on an atom, so that state might gain up to some tenths of an eV by relaxing. With self-interaction taken out, the study in r²SCAN traps a hole 2.11 eV from the valence-band top, at a charge of −1. Methods can differ by half an eV or more on such a carrier, even on one structure.", "These further numbers aren't settled. By HSE06's own states, at +4, +3, +2, +1, −1 and −2, (+3/−1) lies 0.48 eV above the valence-band top.", "HSE06 often makes so wide a gap too narrow, by a few tenths of an eV or, in the widest, by over 2 eV, so levels may lie further from one edge or both than is given, and one just inside the true gap may be missed.", "The remaining notes are on the crystal's structure and ground state.", "Learned potentials relaxed some other structures of this formula and put them higher, and DFT didn't calculate them, so one may still be lower."]}, "run_times": {"this_property": ["Our DFT code, r²SCAN single point (16 atoms, 72 k-points): 8 s on 4 vCPUs (Intel Xeon).", "Our DFT code, HSE06 single point with band energies (16 atoms, 36 k-points, bands at 1 k-point): 19 s on 16 vCPUs (AMD EPYC).", "Our DFT code, r²SCAN single point with band energies (16 atoms, 108 k-points, bands at 4 k-points): 9 s on 4 vCPUs (AMD EPYC).", "Our DFT code, r²SCAN DFPT Γ-point phonons, permittivity and Born charges with their ground state (16 atoms, 72 k-points, 288-point k-mesh for the field's response in a reduced basis): 4.5 min on 16 vCPUs (AMD EPYC).", "pydefect, finite-size charge corrections, 40 runs: 2 to 3 s each on 4 vCPUs, summing to 83 s.", "Its runs, timed or not, include those on the perfect crystal, and the semilocal search for the defect's structures."]}}